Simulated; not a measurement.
{"formula": "Co(C4H6N8)(N3)2", "space_group": "P-1", "property": "electric field gradients and quadrupole couplings", "method": {"name": "r²SCAN+rVV10", "program": "dft", "known_error": "In our tests on 74 crystals, none a known magnet or with a U, 83 quadrupole couplings lay typically 10% from the measured ones, but small ones can be far off, and in four salts with nearly degenerate d orbitals Fe's Mössbauer splittings were mostly 1.6 to 3 times too large."}, "notes": ["The gradients are for atoms at rest. Vzz is the tensor's principal value of largest size. A coupling is the size of eQVzz/h, for the isotope's tabulated quadrupole moment Q (Stone, IAEA, INDC(NDS)-0833, 2021). A site's number counts its element's sites in the structure's order.", "The gradients are those of the magnetic state, whose order, uneven filling of the orbitals or slight distortion can give a site a gradient or an asymmetry that the structure's symmetry forbids. Where it makes a site's atoms differ, the largest is given. An NQR line leaves out the hyperfine field of that order, which would split it.", "Our tests had no ²H, and no ¹⁴N in a molecule. Where water or a CH₃, NH₃ or NH₄ group turns, a measured coupling is an average, and can be far smaller.", "The remaining notes are on the crystal's structure and ground state.", "r²SCAN makes azides too stable beside N₂. So an azide can seem stable though the real one would release energy by giving off N₂.", "Without a U, the gap in r²SCAN+rVV10 of a compound with moments on an open d shell can be several times too narrow.", "r²SCAN+rVV10 can choose the wrong magnetic order, or give one to a crystal that really has none."], "values": {"sites": {"Co": {"Vzz_1e21_V_per_m2": -12.7, "asymmetry": 0.51, "Vzz_axis": "at 32° to its shortest bond (to N)", "isotope": "59Co", "quadrupole_coupling_size_MHz": 129, "highest_NQR_line_MHz": 26.9}, "C1": {"Vzz_1e21_V_per_m2": 4.03, "asymmetry": 0.45}, "C2": {"Vzz_1e21_V_per_m2": -2.99, "asymmetry": 0.46}, "N1": {"Vzz_1e21_V_per_m2": -5.1, "asymmetry": 0.72, "isotope": "14N", "quadrupole_coupling_size_MHz": 2.52, "highest_NQR_line_MHz": 2.35}, "N2": {"Vzz_1e21_V_per_m2": -6.96, "asymmetry": 0.71, "isotope": "14N", "quadrupole_coupling_size_MHz": 3.44, "highest_NQR_line_MHz": 3.19}, "N3": {"Vzz_1e21_V_per_m2": 4.02, "asymmetry": 0.41, "isotope": "14N", "quadrupole_coupling_size_MHz": 1.99, "highest_NQR_line_MHz": 1.7}, "N4": {"Vzz_1e21_V_per_m2": -8.83, "asymmetry": 0.7, "isotope": "14N", "quadrupole_coupling_size_MHz": 4.37, "highest_NQR_line_MHz": 4.04}, "N5": {"Vzz_1e21_V_per_m2": 4.6, "asymmetry": 0.35, "isotope": "14N", "quadrupole_coupling_size_MHz": 2.27, "highest_NQR_line_MHz": 1.9}, "N6": {"Vzz_1e21_V_per_m2": -9.38, "asymmetry": 0.44, "isotope": "14N", "quadrupole_coupling_size_MHz": 4.64, "highest_NQR_line_MHz": 3.98}, "N7": {"Vzz_1e21_V_per_m2": -0.96, "asymmetry": 0.34, "isotope": "14N", "quadrupole_coupling_size_MHz": 0.472, "highest_NQR_line_MHz": 0.395}, "H1": {"Vzz_1e21_V_per_m2": 2.66, "asymmetry": 0.08, "isotope": "2H", "quadrupole_coupling_size_MHz": 0.184, "highest_NQR_line_MHz": 0.142}, "H2": {"Vzz_1e21_V_per_m2": 2.62, "asymmetry": 0.1, "isotope": "2H", "quadrupole_coupling_size_MHz": 0.181, "highest_NQR_line_MHz": 0.14}, "H3": {"Vzz_1e21_V_per_m2": 2.65, "asymmetry": 0.09, "isotope": "2H", "quadrupole_coupling_size_MHz": 0.183, "highest_NQR_line_MHz": 0.141}}}, "structure": {"cell": {"a": 5.238, "b": 5.933, "c": 8.521, "alpha": 70.73, "beta": 89.6, "gamma": 83.48}, "sites": [["Co", "1a", 0, 0, 0], ["C", "2i", 0.069, 0.3762, 0.5089], ["C", "2i", 0.0856, 0.2375, 0.2589], ["N", "2i", 0.0323, 0.7094, 0.6165], ["N", "2i", 0.0853, 0.8356, 0.8206], ["N", "2i", 0.2704, 0.2469, 0.8979], ["N", "2i", 0.2805, 0.7467, 0.6204], ["N", "2i", 0.292, 0.7667, 0.1642], ["N", "2i", 0.3096, 0.8221, 0.7439], ["N", "2i", 0.4892, 0.2354, 0.8692], ["H", "2i", 0.0376, 0.2512, 0.6314], ["H", "2i", 0.2742, 0.3823, 0.4891], ["H", "2i", 0.2866, 0.2457, 0.2315]], "relaxed_in": "r²SCAN+rVV10", "starting_structure": "a measured one from the Crystallography Open Database"}, "ground_state": {"method": "r²SCAN+rVV10", "program": "dft", "energy_above_hull_meV_per_atom": 369, "magnetic_order": "antiferromagnetic"}, "notes_on_the_results": {"notes": ["By Löwdin's projections, Co's d orbitals hold 7.30 electrons, and dxy + dx²−y² − (dxz + dyz)/2 − dz² is −0.43, with z along the axis of Vzz. These counts move charge from anions to cations, so they compare only between sites with like neighbours, and to about 0.03 electron. A positive imbalance makes Vzz more positive, but uneven p orbitals, which aren't counted, often outweigh it.", "The remaining notes are on the crystal's structure and ground state.", "Its volume ends 6% smaller than in the measured structure from which it began. The calculation leaves out thermal and zero-point expansion."]}, "run_times": {"this_property": ["r²SCAN+rVV10 single point with electric field gradients (50 atoms, 80 k-points, spin-polarised): 7.8 min on 16 vCPUs (AMD EPYC).", "r²SCAN+rVV10 single point (50 atoms, 80 k-points, spin-polarised): 9.7 min on 16 vCPUs (AMD EPYC).", "Together these used 4.7 vCPU-hours."]}}